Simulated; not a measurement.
{"formula": "Ca3Ag2Zn4", "space_group": "C2/m", "property": "electric field gradients and quadrupole couplings", "method": {"name": "r²SCAN", "program": "dft", "known_error": "In our tests on 74 crystals, 83 quadrupole couplings of various elements lay typically 10% from the measured ones, and within 25% four times in five, though small ones can be far off."}, "notes": ["The gradients are for atoms at rest. Vzz is the tensor's principal value of largest size. A coupling is the size of eQVzz/h, for the isotope's tabulated quadrupole moment Q (Stone, IAEA, INDC(NDS)-0833, 2021). A site's number counts its element's sites in the structure's order."], "caution": "Some of these results are doubtful; see the notes after them.", "values": {"sites": {"Ca1": {"Vzz_1e21_V_per_m2": -1.07, "asymmetry": 0.07, "isotope": "43Ca", "quadrupole_coupling_size_MHz": 1.05, "highest_NQR_line_MHz": 0.226}, "Ca2": {"Vzz_1e21_V_per_m2": -1.12, "asymmetry": 0.07, "isotope": "43Ca", "quadrupole_coupling_size_MHz": 1.1, "highest_NQR_line_MHz": 0.236}, "Ag": {"Vzz_1e21_V_per_m2": 8.76, "asymmetry": 0.03}, "Zn1": {"Vzz_1e21_V_per_m2": 6.68, "asymmetry": 0.14, "Vzz_axis": "at 89° to its shortest bond (to Zn)", "isotope": "67Zn", "quadrupole_coupling_size_MHz": 19.7, "highest_NQR_line_MHz": 5.89}, "Zn2": {"Vzz_1e21_V_per_m2": 7.14, "asymmetry": 0.39, "Vzz_axis": "at 90° to its shortest bond (to Zn)", "isotope": "67Zn", "quadrupole_coupling_size_MHz": 21.0, "highest_NQR_line_MHz": 6.14}}}, "structure": {"cell": {"a": 10.864, "b": 4.525, "c": 8.644, "beta": 109.66}, "sites": [["Ca", "2a", 0, 0, 0], ["Ca", "4i", 0.3301, 0, 0.3345], ["Ag", "4i", 0.3921, 0, 0.7266], ["Zn", "4i", 0.0492, 0, 0.3875], ["Zn", "4i", 0.2744, 0, 0.9491]], "relaxed_in": "r²SCAN", "starting_structure": "a calculated one from the Alexandria database"}, "ground_state": {"method": "r²SCAN", "program": "dft", "energy_above_hull_meV_per_atom": 29, "magnetic_order": "none"}, "notes_on_the_results": {"notes": ["At Ca1, Ca2 and Ag, a coarser mesh of k-points may change the gradient by up to a quarter, or by 0.04 × 10²¹ V/m² where it is small."]}, "run_times": {"this_property": ["r²SCAN single point with electric field gradients, 2 runs (9 atoms): 18 s (960 k-points) and 36 s (2,304 k-points) on 16 vCPUs (AMD EPYC)."]}}